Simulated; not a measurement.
{"formula": "Sn3GeO8", "space_group": "Immm", "property": "point defect", "of": {"defect": "Sb on Sn's site", "site": ["Sn", "2a", 0, 0, 0]}, "method": {"name": "r²SCAN supercell at one k-point, searched from several starting structures in PBEsol, relaxed in VASP, given its energies by single points in our DFT code, corrected for its size, and set against HSE06's band edges, with VASP's changes of energy in a larger supercell of 252 atoms", "program": "VASP 6.6.1 for the supercells' structures, with our DFT code for their energies, our DFT code for the band edges and the permittivity, and pydefect 0.10.1 for the correction", "known_error": "Twenty donors' levels were 0.15 eV from measured ones on average, but the seven deeper than 0.1 eV were 0.4 off and the worst 1.4; formation energies were 0.5 eV off for Schottky and Frenkel pairs, nearly all in halides, and a like calculation of neutral oxygen vacancies was 0.8 eV off; those tests had no larger supercell. All those tests but the oxygen vacancies' had VASP's energies for the supercells, and not our DFT code's. The cells weren't relaxed again in our DFT code, which would usually change the energies only slightly."}, "notes": ["Only the nearest neighbours are listed, so longer bonds may be left out. An element's sites are numbered in the order in which the structure lists them. HSE06 often makes so wide a gap too narrow, by a few tenths of an eV or, in the widest, by over 2 eV, so levels may lie further from one edge or both than is given, and one just inside the true gap may be missed. The edges' error also passes into the formation energies of charged states, and of those with a shallow or localised carrier.", "The remaining notes are on the crystal's structure and ground state.", "The gap of an oxide of Zn, Cd, In or tetravalent Sn in r²SCAN is often half the real one."], "caution": "Some of these results are doubtful; see the notes after them.", "structure": {"cell": {"a": 6.239, "b": 6.609, "c": 6.627}, "sites": [["Sn", "2a", 0, 0, 0], ["Sn", "4f", 0.2494, 0.5, 0], ["Ge", "2b", 0, 0.5, 0.5], ["O", "4g", 0, 0.3028, 0], ["O", "4h", 0, 0.2028, 0.5], ["O", "8m", 0.2675, 0, 0.1874]], "relaxed_in": "r²SCAN", "starting_structure": "an ordered model of a disordered alloy, made by putting other elements into a structure from the Materials Project or the Crystallography Open Database and relaxing it with the learned potential PET-OMat"}, "values": {"host_band_gap_eV": 2.88, "stable_charges": [1, 0], "further_charges_may_be_stable": true, "transition_levels": [{"charges": "+1/0", "above_valence_band_eV": 2.85, "below_conduction_band_eV": 0.02, "kind": "shallow donor"}], "formation_energy_with_fermi_level_at_valence_band_top_eV": {"+1": -2.71, "0": 0.14}, "formation_energy_with_fermi_level_in_mid_gap_eV": -1.27, "growth_for_these_energies": {"favours_the_defect": "most", "chemical_potentials_from_elements_at_0_K_eV": {"Sb": -2.3, "Sn": -3.41}, "in_equilibrium_with": ["the phases into which the crystal would decompose, in its place", "solid GeO₂ from the Materials Project", "solid SbO₂ from the Materials Project"]}}, "ground_state": {"method": "r²SCAN", "program": "our DFT code", "energy_above_hull_meV_per_atom": 35, "magnetic_order": "none"}, "notes_on_the_results": {"notes": ["Charges from +1 to −1 were calculated, in a supercell of 96 atoms whose images lie 11.2 Å apart. There, at one mean-value k-point, away from Γ, VASP relaxed 19 defect structures with PBEsol, and then, with r²SCAN, the best at each charge that the defect held. A relaxation stops, often at its first step in the second functional, once it is predicted to gain under 4 meV more in the first or 8 meV in the second, and that gain is counted. One that runs out of steps may have up to 50 meV left. The size correction (after Kumagai and Oba) uses a static permittivity of 10.2 to 13.8 by axis. Each of two sites of Sn had its own search through the charges. The numbers here are for the site Sn1, on which the defect costs least in r²SCAN, to within 0.05 eV, at a charge of +1.", "Aligned by the mean electrostatic potential, HSE06's valence-band top lies 0.90 eV below r²SCAN's, and its conduction-band bottom 0.19 eV above r²SCAN's, whose gap is 1.78 eV with the supercell's settings. These values leave out spin–orbit coupling, which hardly changes the ground state's gap. Unless it is said below, a deep level stays put while those edges move, so its depth changes by that edge's shift.", "The formation energies and levels are from single points in our DFT code with r²SCAN, at the same k-point, on the structures that VASP relaxed: the perfect cell's and the defect's at a charge of +1. The elements' energies are our DFT code's too, as the chemical potentials are. The structures, the spins, the orbitals that decide which states count, the band masses and the changes in the larger supercell are VASP's. So are r²SCAN's own gap and band edges above. Any other structure's energy is VASP's, plus the two codes' difference at the nearest of those charges.", "With r²SCAN, VASP also relaxed the states that are stable or nearly so in a larger supercell, of 252 atoms whose images lie 14.6 Å apart, and corrected them likewise. That changed their energies by 0.00 eV at +1. The results include those changes, while the structures and any other state's energy are the first cell's. Counting from the valence-band top, the first cell alone gave (+1/0) shallow, about 0.02 eV from the conduction-band bottom by a hydrogen-like model.", "The level (+1/0) is shallow: no deeper state of its electron was found by a search that began in PBEsol, and a hydrogen-like model with a calculated band mass of 0.23 free-electron masses binds it by roughly 0.02 eV.", "At a charge of +1, it has 6 O at 1.96 to 2.02 Å, where Sn had 6 O at 2.00 to 2.08 Å.", "These energies put the crystal 35 meV per atom above its competing phases of other formulas, so it is taken as level with them, which narrows the chemical potentials' range or fixes them.", "At a charge of −1 the extra electrons spread widely from each of the search's usual starting structures that settled in PBEsol, whose conduction band lies too low. So four distorted starting structures were relaxed again at a k-point where that band lies 0.89 eV higher. None gave a settled structure with those electrons localised in the gap. A DX centre isn't ruled out.", "The levels on the other site are only for information, and are from r²SCAN's energies in the first supercell, counted from HSE06's valence-band top. On Sn2 it costs as much in mid-gap, and has (+1/0) shallow, about 0.02 eV from the conduction-band bottom by a hydrogen-like model.", "O₂ is taken as no richer than at 1000 K and 1 bar, and all else is at 0 K. With the Fermi level less than 2.71 eV above the valence-band top its energy is below zero, so it would form until it had pushed the Fermi level back."]}, "run_times": {"this_property": ["Our DFT code, r²SCAN single point, 3 runs: from 4 s (12 atoms, 4×4×4 k-mesh) to 39 s (96 atoms, 1 k-point, charged cell) on 4 vCPUs, summing to 69 s.", "Our DFT code, HSE06 single point (12 atoms, 4×4×4 k-mesh): 16 s on 16 vCPUs (AMD EPYC).", "Our DFT code, r²SCAN single point with band energies (12 atoms, 5×5×5 k-mesh, bands at 4 k-points): 7 s on 4 vCPUs (AMD EPYC).", "Our DFT code, r²SCAN DFPT Γ-point phonons, permittivity and Born charges with their ground state (12 atoms, 108 k-points, further k-points of its own for the field's response): 29 s on 16 vCPUs (AMD EPYC).", "pydefect, finite-size charge corrections, 22 runs: 2 to 3 s each on 4 vCPUs, summing to 48 s.", "Its runs, timed or not, include those on the perfect crystal, and any on an element, but not those behind its hull of competing phases."]}}